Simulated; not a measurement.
{"formula": "NaLiCeS3", "space_group": "P2_1/m", "property": "effective masses", "method": {"name": "r²SCAN without spin–orbit coupling or phonons, as the bare bands' conductivity masses, averaged over each edge's carriers at 300 K", "program": "The DFT code and BoltzTraP2 26.3.1"}, "notes": ["A carrier's mass is the harmonic mean over directions.", "The distance to the next band is the least at one k-point, among the states within 0.1 eV of the edge.", "A density-of-states mass gives the effective density of states at 300 K, and can lie under the conductivity mass where a band isn't parabolic.", "Values are capped at 50 mₑ. A heavier mass is only rough, and the interpolation's noise can make it far too light.", "Coordinates of k are in the reciprocal axes of the conventional cell.", "The remaining notes are on the crystal's structure and ground state.", "r²SCAN leaves the 4f electron of trivalent Ce at the Fermi level, which can make an insulator a metal. A partly filled 4f shell has several states in r²SCAN, and a calculation can end in one that is up to 0.1 eV per atom above the lowest.", "The gap in r²SCAN is typically 20 to 30% too narrow, by our tests."], "caution": "Some of these results are doubtful; see the notes after them.", "values": {"electron_mass_mₑ": "over 50", "electron_masses_by_direction_mₑ": {"along b": 34, "along c": "over 50", "normal to the bc plane": "over 50"}, "electron_density_of_states_mass_mₑ": 28, "effective_density_of_conduction_states_at_300_K_per_cm3": 3.7e+21, "conduction_bottom_at": "zone-boundary point k = (0.5, 0, −0.5)", "distance_to_the_next_conduction_band_eV": 0.0, "hole_mass_mₑ": 1.8, "hole_masses_by_direction_mₑ": {"at 2° from [101]": 0.76, "along b": 3.8, "at 15° from [10−1]": 13}, "hole_density_of_states_mass_mₑ": 4.9, "effective_density_of_valence_states_at_300_K_per_cm3": 2.7e+20, "valence_top_at": "Γ", "distance_to_the_next_valence_band_eV": 0.12}, "structure": {"cell": {"a": 6.876, "b": 4.073, "c": 9.435, "beta": 91.73}, "sites": [["Na", "2e", 0.0872, 0.25, 0.1776], ["Li", "2e", 0.7928, 0.25, 0.4806], ["Ce", "2e", 0.4052, 0.25, 0.8109], ["S", "2e", 0.0842, 0.25, 0.6594], ["S", "2e", 0.4431, 0.25, 0.3345], ["S", "2e", 0.7246, 0.25, 0.0088]], "relaxed_in": "r²SCAN", "starting_structure": "a calculated one from the Alexandria database"}, "ground_state": {"method": "r²SCAN", "program": "dft", "energy_above_hull_meV_per_atom": 37, "magnetic_order": "none"}, "notes_on_the_results": {"notes": ["Electrons, whose edge lies at the zone-boundary point k = (0.5, 0, −0.5): 33.7 mₑ along b, 140 along c and 770 normal to the bc plane, with a harmonic mean of 78. Their density-of-states mass, with all bands and valleys, is 27.8 mₑ. At the edge's own wavevector, the next band lies 0.06 eV higher. Among the states within 0.1 eV of the edge, that vertical distance falls to zero.", "HSE06 puts the conduction bottom at zone-boundary point k = (0, 0.5, 0.5), so the electrons' masses may differ from these.", "The conduction band may be cerium's 4f, which r²SCAN misplaces.", "The remaining notes are on the crystal's structure and ground state.", "The crystal's relaxation moved far from the starting structure.", "Its Ce comes out tetravalent, with no moment, which is doubtful in a compound without N, O, F or Cl: in our tests Ce was trivalent in all 30 such compounds that had a gap and a measured structure, though most of their formulas ask for that. So the real crystal, if it exists, may have moments on Ce, and then a narrower gap or none, whatever the method's usual error."], "on_the_method": {"known_error": "We have no test on bands as narrow as its electrons', whose masses depend strongly on the functional, and whose real carriers often hop as small polarons."}}, "run_times": {"this_property": ["r²SCAN single point with band energies (12 atoms, 36 k-points, bands at 60 k-points): 23 s on 4 vCPUs (Intel Xeon).", "r²SCAN single point with band energies, 4 runs (12 atoms, 36 k-points): from 11 s (bands at 264 k-points) to 17 s (bands at 320 k-points) on 16 vCPUs (Intel Xeon), summing to 60 s.", "BoltzTraP2, band interpolation and Boltzmann transport (12 atoms, 19 bands, 583 irreducible k-points): 10 s on 4 vCPUs (AMD EPYC).", "Together these used 18 vCPU-minutes."]}}